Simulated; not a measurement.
{"formula": "Cs3AuHF", "space_group": "P2_1/m", "property": "refractive index and optical absorption", "method": {"name": "r²SCAN+rVV10 by independent particles, moved to HSE06's gap, without excitons, local fields, phonons or spin–orbit coupling", "program": "dft", "known_error": "In our tests on 54 crystals with direct gaps over 1.2 eV, it missed the refractive index measured below the gap by 3% on average, while Abbe numbers were about a quarter too high, and absorption near the edge was often only half the measured."}, "notes": ["If p, d or f levels of Au form a band edge, spin–orbit coupling mixes them, which can shrink the spread between polarisations.", "The onsets share the error of HSE06's gap. In our tests on 150 semiconductors to which it gave 1 to 4 eV, HSE06 missed the measured gap by 0.3 eV on average, and was up to about 1 eV too narrow in ionic ones.", "Coordinates of k are in the reciprocal axes of the conventional cell.", "The remaining notes are on the crystal's structure and ground state.", "In our tests on compounds of Rh, Ir, Pd, Pt or Au with oxygen or a halogen, the gap in r²SCAN+rVV10 was typically 30 to 50% narrower than HSE06's, which may itself be too wide."], "caution": "Some of these results are doubtful; see the notes after them.", "structure": {"cell": {"a": 8.05, "b": 4.599, "c": 11.457, "beta": 103.01}, "sites": [["Cs", "2e", 0.0634, 0.25, 0.1627], ["Cs", "2e", 0.5312, 0.25, 0.1547], ["Cs", "2e", 0.7122, 0.25, 0.526], ["Au", "2e", 0.1568, 0.25, 0.6852], ["H", "2e", 0.7394, 0.25, 0.9428], ["F", "2e", 0.3756, 0.25, 0.3527]], "relaxed_in": "r²SCAN+rVV10", "starting_structure": "a calculated one from the Alexandria database"}, "values": {"refractive_index_at_long_wavelengths": 1.85, "electronic_permittivity": 3.43, "refractive_index_at_589_nm": 1.95, "refractive_index_at_589_nm_by_polarisation": {"along c": 1.91, "perpendicular to the bc plane": 1.93, "along b": 1.99}, "birefringence_at_long_wavelengths": 0.047, "birefringence_at_589_nm": 0.073, "abbe_number": 11, "onset_of_direct_absorption_at_1_per_μm_eV": 3.11, "onset_above_band_gap_eV": 0.02, "onset_of_direct_absorption_at_10_per_μm_eV": 3.39, "direct_absorption_at_589_nm_per_μm": 0, "efficiency_of_an_ideal_solar_cell_0.5_μm_thick_by_direct_absorption_percent": 3.3}, "ground_state": {"method": "r²SCAN+rVV10", "program": "dft", "energy_above_hull_meV_per_atom": 57, "magnetic_order": "none"}, "notes_on_the_results": {"notes": ["Every transition is moved up by 0.53 eV, which makes the least direct gap 3.11 eV, as in HSE06. That is also its band gap, to within 0.02 eV.", "The transition across r²SCAN+rVV10's least direct gap, at the zone-boundary point k = (0, 0.5, 0.5), is allowed: its Kane energy 2|p|²/m is 1.25 eV, as a mean over polarisations. Several states lie at each end, and the Kane energy is summed over those at one end.", "Some polarisation reaches 1 per μm at 3.11 eV, and at 3.34 eV all of them do, a spread of 0.24 eV. The first polarisation lies along b and the last at 29° from a, 90° apart.", "Up to 10 eV, the mean ε₂, smoothed by 0.1 eV, has 5 peaks, of which the lowest in energy and the most prominent are 4.2 at 4.4 eV, 4.2 at 5.3 eV, 3.0 at 6.1 eV and 1.8 at 7.7 eV.", "Sunlight (AM1.5G) offers 1.4 mA/cm² above the band gap of 3.09 eV, of which a film 500 nm thick on a mirror, with no reflection at its front, absorbs 1.3. With only the radiative loss of a perfect absorber with that gap, a film's efficiency would be 3.3%.", "Spin–orbit coupling, which is left out, narrows the least direct gap by 0.06 eV, and may move the onsets by as much.", "The remaining notes are on the crystal's structure and ground state.", "The crystal's relaxation moved far from the starting structure."]}, "run_times": {"this_property": ["HSE06 single point with band energies (12 atoms, 30 k-points, bands at 7 k-points): 23 s on 16 vCPUs (Intel Xeon).", "r²SCAN+rVV10 single point with independent-particle optics (12 atoms, 48 k-points, 24-point k-mesh for the optics, 125 bands, k·p interpolation between the k-points): 99 s on 4 vCPUs (Intel Xeon).", "r²SCAN+rVV10 single point with independent-particle optics (12 atoms, 48 k-points, 1 k-point for the optics, 29 empty bands): 55 s on 4 vCPUs (Intel Xeon).", "Together these used 16 vCPU-minutes."]}}